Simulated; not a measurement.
{"material": "R32 Ni₃S₂(10-11) on Fd-3m LaMg₂(100)", "family": "joints between two conductors", "design": {"substrate": "LaMg2", "film": "Ni3S2", "fit": 1}, "method": "One abrupt interface between two stoichiometric slabs in vacuum, at 0 K, with the film strained to the substrate. Indices are on the axes of each space group's standard setting. Each crystal was relaxed beforehand in r²SCAN+rVV10 in VASP. The learned potential PET-MAD ranked its faces and endings, and with D3 chose the arrangement, and but for magnetic metals and some other magnets set the film's thinning and inner displacements and each slab's far face, which DFT holds as they are. r²SCAN+rVV10 in our DFT code (PAW, 480 eV, dipole correction) relaxed up to 6 Å on each side of the interface, and the same atoms of each slab alone, for up to three pairs of endings. The values are those of the pair with the highest work of separation less the cost of its two cuts, which is the potential's less what the bare slabs gain in DFT.", "check_against_measurements": {"summary": "The works were compared with published values for 30 pairs. The 6 pairs of solid elements, whose values rest on estimated surface energies, were 0.27 J/m² off (root mean square), but the 24 of a metal on a carbide, nitride or boride, mostly measured as liquid drops and then raised by 28% (the median by which the solid metals' calculated surface energies exceed their liquids' measured surface tensions), were 1.3 J/m² too high on average, and their differences hardly beat predicting none (1.15 against 1.26 J/m²). The work functions of 41 faces, nearly all of elements, were 0.31 eV off, and 0.11 eV too low on average. Works between other compounds, and the distance, are unchecked. About a fifth of the library was added after this comparison: most of its magnets, ordered alloys and semimetals, every crystal of over 24 atoms, and those with Pr, Nd or a noble gas.", "properties": {"work of separation": {"bar": "missed, with an error in a change of 1.18 J/m², against a bar of 0.45 and 1.44 for predicting no change", "least_change_taken_as_resolved": "1.45 J/m²"}, "contact potential": {"bar": "missed, with an error in a change of 0.41 eV, against a bar of 0.30 and 0.82 for predicting no change", "least_change_taken_as_resolved": "0.45 eV"}}}, "warnings": ["Nothing tests how far the two crystals would react in time, or whether this interface could be grown. Other faces, endings or oxygen contents can give very different values."], "caution": "Some of these results are doubtful; see the notes after them.", "substrate": {"formula": "LaMg2", "space_group": "Fd-3m", "lattice_lengths_A": [8.759, 8.759, 8.759], "face": "(100)", "cells_in_the_ending": 1, "outer_planes_before_relaxing": "La, Mg₂ at 1.1 Å, La at 2.2 Å", "on_the_relaxed_bare_face": "each element's outermost atom lies at a depth of 0.0 Å for La and 0.7 Å for Mg", "bare_work_function_eV": 2.96}, "film": {"formula": "Ni3S2", "space_group": "R32", "lattice_lengths_A": [5.659, 5.659, 7.032], "face": "(10-11)", "cells_in_the_ending": 1, "outer_planes_before_relaxing": "NiS, Ni at 1.0 Å, NiS at 2.0 Å", "on_the_relaxed_bare_face": "each element's outermost atom lies at a depth of 0.0 Å for S and 0.2 Å for Ni", "note": "The lattice lengths are the unstrained crystal's, and the bare levels the strained film's.", "bare_work_function_eV": 4.73}, "fit": "5 cells of Ni₃S₂(10-11) on 2 of LaMg₂(100), with [11-2-3] along [001], in 76.7 Å² and 111 atoms; the film is strained by −2.1% and −3.1% in the plane and +2.8% along its normal", "values": {"work_of_separation_J_per_m2": 2.82, "shortest_distance_across_A": 2.4, "contact_potential_eV": 1.78}, "standard_errors": {}, "definitions": {"work_of_separation_J_per_m2": "The energy to part the interface into two relaxed slabs, with the film still strained.", "shortest_distance_across_A": "The shortest distance between an atom of the substrate and one of the film.", "contact_potential_eV": "The film's work function less the substrate's, on the bare faces that join."}, "search": ["the learned potential PET-MAD, with D3's dispersion, relaxed 64 placings of 3 pairs of endings, and has a work of separation of 3.00 J/m² for this one", "LaMg₂ ends, before relaxing and in one cell of its face, in La, Mg₂ at 1.1 Å, La at 2.2 Å", "Ni₃S₂ ends, before relaxing and in one cell of its face, in NiS, Ni at 1.0 Å, NiS at 2.0 Å", "Ni₃S₂ is chiral, and the search may have laid it in either hand"], "other_endings": ["in the same DFT with LaMg₂ ending in Mg, La at 1.1 Å, Mg₂ at 2.2 Å (the cut goes through a plane of Mg₂, and leaves it partly filled, with Mg), which ranks 0.51 J/m² behind: contact potential +1.50 eV and work of separation 2.39 J/m², with a bare work function of 3.23 eV for LaMg₂ and Ni–Mg nearest across (its joined cell's furthest atom, of La, moved 2.41 Å; less sure, for a rearranged joined cell and the start of a reaction or of mixing)", "in the same DFT with LaMg₂ ending in Mg₂, La at 1.1 Å, Mg₂ at 2.2 Å, which ranks 0.58 J/m² behind: contact potential +1.21 eV and work of separation 2.25 J/m², with a bare work function of 3.53 eV for LaMg₂ and S–Mg nearest across (its joined cell's furthest atom, of S, moved 2.47 Å; less sure, for a rearranged joined cell and the start of a reaction or of mixing)"], "bonding": "shortest distance across 2.40 Å (S–Mg, the film's atom first); contacts within 1.17 times their covalent radii and 0.7 Å of both atoms' shortest: S–Mg 10.4 per nm² at 2.40–2.68 Å, Ni–Mg 6.5 per nm² at 2.61–3.00 Å, Ni–La 11.7 per nm² at 2.72–3.24 Å, S–La 15.6 per nm² at 2.73–3.14 Å", "structure": {"cell_A": [[6.193, 6.193, 0.0], [-6.193, 6.193, 0.0], [0.0, 0.0, 38.4]], "symbols": "Mg Mg La Mg Mg La Mg Mg La Mg Mg La Mg Mg La Mg Mg La Mg Mg La Mg Mg La Mg Mg La Mg Mg La Mg Mg La Mg Mg La Ni S Ni S Ni Ni S Ni S Ni Ni S Ni S Ni Ni S Ni S Ni Ni S Ni S Ni Ni S Ni S Ni Ni S Ni S Ni Ni S Ni S Ni Ni S Ni S Ni Ni S Ni S Ni Ni S Ni S Ni Ni S Ni S Ni Ni S Ni S Ni Ni S Ni S Ni Ni S Ni S Ni", "substrate_atoms": 36, "positions_from_the_learned_potential_A": [[-1.54, 6.19, 7.4], [-4.66, 6.2, 7.4], [-0.01, 3.09, 8.44], [-3.1, 7.76, 9.45], [3.09, 4.62, 9.45], [6.19, 6.2, 10.42], [1.55, 3.1, 11.62], [-1.55, 9.29, 11.62], [-3.1, 6.19, 12.68], [0.0, 4.65, 13.78], [-0.0, 1.55, 13.78], [3.06, 3.08, 14.72], [-1.54, 6.16, 15.97], [-4.6, 6.18, 15.92], [-0.11, 3.06, 17.42], [-3.04, 7.78, 17.93], [3.14, 4.45, 17.75], [-0.35, 11.89, 20.09], [4.66, 6.19, 7.4], [1.53, 6.2, 7.4], [-0.01, 9.29, 8.44], [3.1, 7.76, 9.45], [-3.1, 4.62, 9.45], [-0.01, 6.2, 10.42], [1.55, 9.29, 11.62], [-1.55, 3.1, 11.62], [3.1, 6.19, 12.68], [0.0, 10.84, 13.78], [0.0, 7.74, 13.78], [-3.08, 3.09, 14.89], [4.7, 6.21, 15.95], [1.56, 6.2, 15.9], [0.23, 9.37, 16.93], [3.17, 7.6, 18.2], [-3.07, 4.86, 18.54], [-0.02, 6.79, 19.41], [-2.42, 4.18, 30.86], [-3.85, 5.76, 31.0], [0.51, 11.3, 29.95], [1.1, 9.44, 28.88], [-4.16, 6.61, 28.84], [-2.27, 4.21, 26.85], [-3.83, 5.75, 26.83], [0.55, 11.33, 25.8], [1.15, 9.52, 24.76], [-4.09, 6.69, 24.71], [-2.39, 4.27, 22.87], [-3.64, 5.97, 22.56], [-4.36, 4.48, 21.24], [1.65, 9.28, 19.55], [-2.54, 2.75, 20.4], [0.06, 9.13, 30.86], [-1.38, 10.72, 31.0], [2.99, 3.87, 29.95], [-2.61, 8.2, 28.88], [4.52, 5.37, 28.84], [0.21, 9.17, 26.85], [-1.35, 10.71, 26.83], [3.02, 3.9, 25.8], [-2.57, 8.27, 24.78], [4.52, 5.48, 24.8], [0.1, 9.61, 22.81], [4.76, 4.86, 22.71], [3.07, 4.15, 21.69], [-1.5, 9.28, 19.18], [-1.53, 8.48, 21.22], [-3.66, 7.89, 30.86], [1.1, 3.29, 31.0], [-0.73, 2.63, 29.95], [-0.14, 0.77, 28.88], [0.8, 4.13, 28.84], [-3.51, 7.93, 26.85], [1.13, 3.28, 26.83], [-0.69, 2.66, 25.8], [-0.03, 0.84, 24.84], [0.83, 4.24, 24.71], [-3.44, 8.13, 22.76], [1.22, 3.47, 22.63], [-0.6, 2.8, 21.74], [1.25, 1.83, 19.49], [-3.53, 6.84, 20.55], [5.01, 6.66, 30.86], [3.58, 8.24, 31.0], [1.75, 7.58, 29.95], [2.34, 5.72, 28.88], [3.28, 9.08, 28.84], [5.16, 6.69, 26.85], [3.6, 8.23, 26.83], [1.78, 7.61, 25.8], [2.32, 5.8, 24.73], [-2.89, 2.93, 24.78], [5.17, 6.96, 22.98], [3.62, 8.36, 22.62], [1.64, 8.17, 21.64], [2.52, 5.56, 19.77], [3.46, 6.58, 21.37], [1.3, 5.42, 30.86], [-0.14, 7.0, 31.0], [-1.96, 6.34, 29.95], [-1.38, 4.48, 28.88], [-0.44, 7.85, 28.84], [1.44, 5.45, 26.85], [-0.11, 6.99, 26.83], [-1.93, 6.38, 25.8], [-1.35, 4.53, 24.77], [-0.4, 7.97, 24.7], [1.25, 5.71, 22.65], [-0.15, 7.38, 22.53], [-1.48, 5.98, 21.53], [-1.04, 4.26, 20.01], [1.1, 3.93, 20.28]], "relaxed_positions_A": [[-1.54, 6.19, 7.4], [-4.66, 6.2, 7.4], [-0.01, 3.09, 8.44], [-3.1, 7.76, 9.45], [3.09, 4.62, 9.45], [6.19, 6.2, 10.42], [1.55, 3.1, 11.62], [-1.55, 9.29, 11.62], [-3.1, 6.19, 12.68], [0.0, 4.65, 13.78], [0.0, 1.55, 13.78], [3.05, 3.1, 14.72], [-1.54, 6.18, 16.02], [-4.6, 6.23, 15.94], [-0.11, 3.11, 17.56], [-3.1, 7.8, 18.02], [3.2, 4.47, 17.76], [-0.32, 11.85, 20.21], [4.66, 6.19, 7.4], [1.53, 6.2, 7.4], [-0.01, 9.29, 8.44], [3.1, 7.76, 9.45], [-3.1, 4.62, 9.45], [-0.01, 6.2, 10.42], [1.55, 9.29, 11.62], [-1.55, 3.1, 11.62], [3.1, 6.19, 12.68], [0.0, 10.84, 13.78], [0.0, 7.74, 13.78], [-3.06, 3.05, 14.85], [4.73, 6.24, 15.97], [1.53, 6.19, 15.95], [0.26, 9.38, 17.0], [3.2, 7.58, 18.26], [-3.05, 4.91, 18.61], [-0.01, 6.8, 19.48], [-2.4, 4.17, 30.91], [-3.83, 5.76, 31.05], [0.53, 11.29, 30.0], [1.12, 9.43, 28.93], [-4.14, 6.6, 28.89], [-2.25, 4.21, 26.9], [-3.81, 5.75, 26.88], [0.57, 11.33, 25.85], [1.17, 9.51, 24.79], [-4.08, 6.69, 24.76], [-2.41, 4.21, 22.91], [-3.67, 5.94, 22.6], [-4.34, 4.42, 21.28], [1.66, 9.29, 19.54], [-2.55, 2.8, 20.41], [0.08, 9.13, 30.91], [-1.36, 10.71, 31.05], [3.01, 3.86, 30.0], [-2.59, 8.2, 28.93], [4.54, 5.36, 28.89], [0.23, 9.16, 26.9], [-1.33, 10.7, 26.88], [3.04, 3.89, 25.85], [-2.55, 8.26, 24.81], [4.54, 5.48, 24.86], [0.12, 9.52, 22.84], [4.8, 4.79, 22.77], [3.08, 4.14, 21.76], [-1.5, 9.29, 19.23], [-1.56, 8.48, 21.27], [-3.64, 7.89, 30.91], [1.12, 3.28, 31.05], [-0.71, 2.62, 30.0], [-0.12, 0.76, 28.93], [0.82, 4.13, 28.89], [-3.49, 7.92, 26.9], [1.15, 3.27, 26.88], [-0.67, 2.65, 25.85], [-0.01, 0.83, 24.86], [0.84, 4.25, 24.76], [-3.42, 8.09, 22.78], [1.21, 3.41, 22.72], [-0.59, 2.73, 21.75], [1.2, 1.84, 19.59], [-3.53, 6.87, 20.57], [5.03, 6.65, 30.91], [3.6, 8.24, 31.05], [1.77, 7.58, 30.0], [2.36, 5.72, 28.93], [3.3, 9.08, 28.89], [5.18, 6.69, 26.9], [3.62, 8.23, 26.88], [1.8, 7.61, 25.85], [2.35, 5.8, 24.77], [-2.87, 2.92, 24.82], [5.18, 6.89, 23.0], [3.66, 8.31, 22.65], [1.66, 8.13, 21.62], [2.5, 5.52, 19.81], [3.43, 6.54, 21.42], [1.32, 5.41, 30.91], [-0.12, 7.0, 31.05], [-1.94, 6.34, 30.0], [-1.35, 4.48, 28.93], [-0.42, 7.84, 28.89], [1.46, 5.45, 26.9], [-0.09, 6.99, 26.88], [-1.91, 6.37, 25.85], [-1.33, 4.53, 24.8], [-0.39, 7.97, 24.77], [1.31, 5.66, 22.7], [-0.11, 7.33, 22.57], [-1.59, 6.03, 21.64], [-1.06, 4.34, 20.19], [1.08, 3.95, 20.39]], "largest_force_eV_per_A": 0.043}, "notes_on_the_results": {"warnings": ["The joined cell has rearranged, moving an atom of S in Ni₃S₂ by 2.0 Å, and another search could end elsewhere.", "The crystals have begun to react or mix, and the values include that. These atoms have lost at least half of their shortest bonds to their own crystal, and are bonded to the other: 2 S of Ni₃S₂ (from Ni to Mg)."]}, "run_times": ["structure search with the learned potential PET-MAD and D3 (111 atoms): 422 s on 16 vCPUs (AMD EPYC).", "r²SCAN+rVV10 relaxation of a slab in our DFT code, 7 runs (36 to 111 atoms): 25 to 582 s each on 16 vCPUs (AMD EPYC, Intel Xeon).", "r²SCAN+rVV10 single point of a slab in our DFT code, 7 runs (36 to 111 atoms): 20 to 168 s each on 16 vCPUs (AMD EPYC)."]}